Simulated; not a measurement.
{"formula": "MgSc2S4", "space_group": "Fd-3m", "property": "point defect", "of": {"defect": "interstitial S"}, "method": {"name": "HSE06 supercell at one k-point, with the atoms held where r²SCAN left them after a search in PBEsol, and corrected for its size", "program": "VASP 6.6.1, with our DFT code for the band gap and the permittivities, and pydefect 0.10.1 for the correction", "known_error": "This sort of defect wasn't checked systematically, but donors' levels deeper than 0.1 eV were 0.3 eV from measured ones on average, and anion vacancies' 0.5 eV."}, "notes": ["VASP then ran HSE06 on six of the defect's structures and on the perfect cell, with the atoms held. Those are the states that were stable in r²SCAN or might become so, and the hybrid hasn't tested any other charge. The valence-band top is the perfect cell's highest level, moved by r²SCAN's step from its k-point to the true top, and the gap of 2.6 eV is HSE06's by our DFT code.", "Only its likeliest places were calculated, so a lower one may have been missed. Only the nearest neighbours are listed, so longer bonds may be left out.", "The remaining notes are on the crystal's structure and ground state.", "The gap in r²SCAN is typically 20 to 30% too narrow, by our tests."], "caution": "Some of these results are doubtful; see the notes after them.", "structure": {"origin_choice": 2, "cell": {"a": 10.663}, "sites": [["Mg", "8a", 0.125, 0.125, 0.125], ["Sc", "16d", 0.5, 0.5, 0.5], ["S", "32e", 0.2577, 0.2577, 0.2577]], "relaxed_in": "r²SCAN", "starting_structure": "a measured one from the Crystallography Open Database"}, "values": {"host_band_gap_eV": 2.63, "stable_charges": [2, 0], "further_charges_may_be_stable": true, "transition_levels": [{"charges": "+2/0", "above_valence_band_eV": 0.48, "below_conduction_band_eV": 2.15}]}, "ground_state": {"method": "r²SCAN", "program": "our DFT code", "energy_above_hull_meV_per_atom": 0, "magnetic_order": "none"}, "notes_on_the_results": {"notes": ["Charges from +2 to −2 were calculated, in a supercell of 56 atoms whose images lie 10.7 Å apart. There, at one mean-value k-point, away from Γ, VASP relaxed 16 defect structures with PBEsol, and then, with r²SCAN, the best at each charge that the defect held. A relaxation stops, often at its first step in the second functional, once it is predicted to gain under 4 meV more in the first or 8 meV in the second, and that gain is counted. One that runs out of steps may have up to 50 meV left. The size correction (after Kumagai and Oba) uses a static permittivity of 13.9.", "As the Fermi level rises through the gap, the defect's charge goes from +2 to 0. (+2/0) lies 0.48 eV above the valence-band top and 2.15 eV below the conduction-band bottom. It takes more than one electron at once, but there the charge +1 lies 0.04 eV higher, so near that a negative U isn't shown. No negative state was found to be stable in the gap (though the crossing (0/−2) lies only 0.06 eV inside the conduction band).", "Counting from the valence-band top, the study from r²SCAN's energies, in the same gap, has (+2/+1) at 0.37 eV; (+1/0) at 0.50 eV; (0/−2) at 2.61 eV.", "At a charge of 0, it has 1 S at 2.10 Å and 1 Sc at 2.53 Å, and one S atom has moved 1.1 Å away from it. At a charge of +2, it has 2 S at 2.07 to 2.14 Å, and one Mg atom has moved 1.8 Å away from it.", "HSE06 often makes so wide a gap too narrow, by a few tenths of an eV or, in the widest, by over 2 eV, so levels may lie further from one edge or both than is given, and one just inside the true gap may be missed."]}, "run_times": {"this_property": ["Our DFT code, r²SCAN single point (14 atoms, 3×3×3 k-mesh): 5 s on 4 vCPUs (AMD EPYC).", "Our DFT code, HSE06 single point (14 atoms, 3×3×3 k-mesh): 14 s on 16 vCPUs (AMD EPYC).", "Our DFT code, r²SCAN single point with band energies (14 atoms, 4×4×4 k-mesh, bands at 4 k-points): 10 s on 4 vCPUs (AMD EPYC).", "Our DFT code, r²SCAN DFPT Γ-point phonons, permittivity and Born charges with their ground state (14 atoms, 4×4×4 k-mesh, further k-points of its own for the field's response): 40 s on 16 vCPUs (AMD EPYC).", "pydefect, finite-size charge corrections, 26 runs: 2 to 5 s each on 4 vCPUs (AMD EPYC), summing to 68 s.", "Its runs, timed or not, include those on the perfect crystal, and the semilocal search for the defect's structures."]}}